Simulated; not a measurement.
{"title": "Selective deposition: binding and first reactions of Hf(NO₃)₄ [tetrakis(nitrato)hafnium] on wurtzite CoO(0001) with 5.7 bridging OH per nm² (a model of cobalt's native oxide)", "notation": "A star marks what is bound to the surface. NO₃ is nitrato.", "series": [{"series": "Selective deposition: Hf(NO₃)₄ [tetrakis(nitrato)hafnium] on each surface", "what_changes": "the surface"}, {"series": "Selective deposition: each precursor on wurtzite CoO(0001) with 5.7 bridging OH per nm² (a model of cobalt's native oxide)", "what_changes": "the precursor"}], "method": {"slab": "The slab was cut from the bulk crystal, with 3 bilayers, an OH across each pair of top Co, and H on half of its back's O, so that every Co is Co(II) with four bonds. The whole slab was relaxed, and its lowest bilayer then held. An anneal with a learned potential moved half of the OH to other pairs, which r²SCAN+rVV10 found lower. Its moments are opposed, in the lowest collinear order that a search found, and its lattice is kept hexagonal. For this record DFT relaxed all but the 40 held atoms of the slab's 120 (Co₄₈H₁₆O₅₆), in a periodic cell of 12.74 by 12.74 Å at 120° (1.40 nm²) that is 30 Å high.", "dft": "Plane-wave PAW DFT in our DFT code, with a cutoff of 540 eV (around which the plane waves fade out), the Γ point alone, Gaussian smearing of 0.01 eV and a dipole correction. Each gas is one molecule in a box, at the same cutoff. Structures were converged on r²SCAN+rVV10's own forces, to 0.03 eV/Å unless a doubt says otherwise, by our optimiser, in which a learned potential only chooses the next point. Each energy is then a single point with a search for lower electronic states, magnetic ones included. That search keeps the slab's magnetic order. The values in HSE06-D3(BJ), optB88-vdW and rev-vdW-DF2 are such single points on r²SCAN+rVV10's structures, and not those methods' own minima or saddles. ωB97M-V was run only where r²SCAN+rVV10 gives the slab a gap of over 1.2 eV in all the states concerned.", "search_for_poses": "Poses of the whole molecule were proposed by the learned potential PET-MAD-S 1.6.0, the learned potential PET-OMat-S 1.0.0 and another learned potential, from 320 starts and by brief heating. DFT relaxed 7 of the lowest. The bound state is the lowest that stayed whole, of those and of the reactions' own starts, and a lower one may exist.", "search_for_reactions": "The sorts of reaction were chosen by rule, from the molecule's groups and the face's sites. Each was searched with the potential PET-MAD (PET-MAD-S 1.6, learned from r²SCAN without spin), with D3(BJ) added, from many docked starts at a few sites of each kind and from the lowest poses, by climbing from half-made bonds and by driving them. A second search with a learned potential proposed further paths. DFT followed the likeliest paths of the likeliest sorts, going by their tops and by how firmly their products are held. A product is its own path's, and a lower one may lie at another site. A saddle has a negative curvature in DFT, and was followed down on both sides. No barrier was searched for between the gas, the bound state and a path's own start. A lower path, or another reaction altogether, may exist.", "warnings": "The optimiser's points go through the program's interface for dynamics, which can warn of a trajectory's energy whenever the search jumps to an unrelated structure. A real change of electronic state at a given structure shows against its single point, and is then listed as a doubt.", "states": "All of these are r²SCAN+rVV10's, unless a key names another method. An atom's number is its place in the cell, and a bonded neighbour is any atom within about 1.3 times the sum of the covalent radii, which at a saddle can be a mere contact. Energies count from the surface before the step, with any arriving gas far away. An imaginary wavenumber is from DFT's curvature along a direction that the optimiser's model gave, so its size is a lower limit. Atoms' moments are Hirshfeld's. A slab's gap and edges are those of the whole thin slab at its k-points, surface states and underside included, so they aren't the material's own. Where a molecule has no bound empty level, its LUMO is a state of its box. The dipole is the whole cell's, and is positive where its positive end is on top. Lists of vibrations hold the other atoms still, and so can give a smaller imaginary one. Positions are those of the molecule and the atoms that hold it, with the vacuum along +z."}, "known_errors": ["This method's transition states missed our check against measurements: r²SCAN+rVV10 put 18 of 19, mostly of small molecules on silicon and metals, lower against the gas than experiments do, and was off by 0.38 eV on average (76% of their mean size, or 3.7 decades in a rate at 250 °C), and rev-vdW-DF2 by 0.30 eV (59%). A second check judged r²SCAN+rVV10's mean errors by pass marks that we fixed beforehand. Its measurements are mostly of small molecules, and its desorptions mostly of weakly bound ones, near 200 K. The 55 free-energy barriers to desorption from metals were 22% off, mostly too high, which passes, but is no better than guessing one value for all (rev-vdW-DF2 was 30% off, mostly too low, and misses). Without Au and Ag r²SCAN+rVV10's error is 32%, which would miss. The 31 on bare oxides and graphite were 18% off, which passes (rev-vdW-DF2 was 29% off, and misses). The 20 prefactors of desorption were 1.5 decades off, mostly too high, which only just passes, but is no better than guessing one value for all. The 16 free-energy barriers to a first reaction on metals were 26% off, mostly too low, which misses (rev-vdW-DF2 was 26% off, mostly too low, and misses). The 14 free-energy barriers to a layer's decomposition on metals were 51% off, mostly too high, which misses, and is no better than guessing one value for all (rev-vdW-DF2 was 50% off, and misses). The worst was four times too high, in a perfect layer that left its fragments no free site, and 3 more layers gave no value. The 10 chances that a precursor reacts at a collision were 4.2 decades off, too high in 8, which misses, and is no better than guessing one value for all (rev-vdW-DF2 was 4.0 decades off, too high in 8, and misses). About half of those references are our estimates from the dose that saturates a face, whereas the calculation is for its best site. The 12 chances that H₂ or CH₄ reacts at a collision with a metal were 1.6 decades off, too high in 12, which passes (rev-vdW-DF2 was 1.0 decades off, too high in 10, and passes). The 43 full layers' densities were 27% off, which misses. On metals the outcome was right for 42 of 43 molecules that react on heating, and 18 of 27 that leave whole, which misses. Another 5 of its slowest cases hadn't ended. No rate was checked for a precursor of Mo, Ru or Hf, on a native oxide, or for any precursor on a layer.", "In r²SCAN+rVV10, 39 bound states moved by 0.02 eV on average (1% of the binding), and by 0.2 eV at most. The tops of 34 fastest reactions moved by 0.11 eV (11% of the barrier): four were lower by 0.1 to 0.5 eV, and three were higher, the worst by 0.8 and 1.2 eV. Once a slower reaction's top fell by 0.5 eV, which made it the fastest. Both searches share their potentials and their rules for sites, so they can miss the same path.", "Four cases with cobalt's spin, three of them on its oxide, were repeated in VASP as r²SCAN+rVV10 single points. Of their 14 energies, 12 agree within 0.03 eV (by 1% of their mean size, on average). The other two are 0.4 and 1.1 eV higher in VASP (32% and 24%), which kept another spin in the first, and probably another electronic state in the second. Two repeats on the metal didn't finish.", "Outside the rates, energies are electronic ones, extrapolated to no smearing, with no zero-point, thermal or entropy terms and no spin–orbit coupling. They hold for this slab and coverage, and the slab's size wasn't varied for this case.", "The face is one ideal slab, without steps, defects or impurities other than any that its description names, and it carries one such molecule in each cell.", "These are calculated steps on ideal slabs, and no forecast of whether or where a film grows, even where the methods agree. A rule that we built on such steps called 22 of 50 published cases of selective deposition rightly (44%), where always saying “no selectivity” gets 25.", "On the cobalt oxide, rev-vdW-DF2 and optB88-vdW nearly close the slab's gap (to 0.1 and 0.2 eV, against 0.9 in r²SCAN+rVV10 and 2.6 in HSE06-D3(BJ)), so their values there deserve less trust. For two layers' loss by heat they put the products 0.4 to 1.1 eV (18 to 36%) below r²SCAN+rVV10's, where HSE06-D3(BJ) put them 0.3 eV above."], "doubts": ["A real native oxide is disordered, has the metal beneath it, and is closer to Co(OH)₂ and rock-salt CoO, whose Co has six bonds. Wurtzite stands in for those because a rock-salt slab had several orbital states within about 0.1 eV, between which repeated runs differed. No Hubbard U is applied to Co.", "Some of these results are doubtful; see the notes after them."], "binding": {"value": {"quantity": "adsorption energy, which is negative where it binds. With its sign turned it's the barrier to desorption, if none lies in the way of adsorption", "eV": {"r²SCAN+rVV10": -2.87, "HSE06-D3(BJ)": -2.77, "optB88-vdW": -2.73, "rev-vdW-DF2": -2.36}, "agreement": "The slab's 4 methods with dispersion agree on the sign, and span 0.51 eV, or 18% of r²SCAN+rVV10's value."}, "relaxed_poses_above_the_lowest_in_r²SCAN+rVV10_eV": "0.00 (it reacted), 0.30, 0.51, 0.54, 0.78, 0.78, 0.99. These are the relaxations' own energies, before any search for a lower magnetic state.", "held_by": "1 bond between its Hf and the face's O, 2 bonds between its O and the face's Co and 1 hydrogen bond between its O and the face's H", "shortest_distances_Å": {"its Hf to the face's O": 1.87, "its O to the face's Co": 2.04, "its O to the face's H": 2.18}, "its_most_stretched_bond": "Hf–O, by 48%", "states": {"the surface alone": {"bonded_neighbours_Å": {"Co89": "O74 1.93, O69 1.95, O73 1.96, O113 1.99", "O113": "H114 0.96, Co93 1.99, Co89 1.99"}, "bader_charges_e": {"Co89": 1.27, "O113": -1.24}, "moments_muB": {"cell": 0.0, "Co88": 2.56, "Co85": -2.56, "Co86": 2.56, "Co87": -2.56}, "gap_eV": {"r²SCAN+rVV10": 0.94, "HSE06-D3(BJ)": 2.61}, "band_edges_from_the_vacuum_eV": {"r²SCAN+rVV10": {"highest_filled": -4.19, "lowest_empty": -3.25}, "HSE06-D3(BJ)": {"highest_filled": -5.26, "lowest_empty": -2.65}}, "dipole_e_Å": -0.71}, "the free molecule": {"bonded_neighbours_Å": {"Hf121": "8 O at 2.18 to 2.18, N127 2.62, N135 2.62, N123 2.62, N131 2.62", "O122": "N123 1.29, Hf121 2.18"}, "bader_charges_e": {"Hf121": 2.7, "O122": -0.6}, "homo_lumo_gap_eV": {"r²SCAN+rVV10": 4.41, "HSE06-D3(BJ)": 5.88}}, "the bound molecule": {"bonded_neighbours_Å": {"Co89": "O69 1.90, O73 1.92, O74 1.92, O122 2.04", "O113": "Hf121 1.87, Co93 1.93", "Hf121": "8 O at 1.87 to 2.33, N131 2.69, N127 2.69, N135 2.76", "O122": "N123 1.26, Co89 2.04"}, "bader_charges_e": {"Co89": 1.27, "O113": -1.23, "Hf121": 2.66, "O122": -0.61, "sum over the atoms from the gas": -0.53}, "moments_muB": {"cell": 0.0, "Co85": -2.64, "Co86": 2.62, "Co95": 2.61, "Co87": -2.61}, "gap_eV": {"r²SCAN+rVV10": 0.68, "HSE06-D3(BJ)": 1.97}, "dipole_e_Å": -1.12}}, "vibrations": {"method": "r²SCAN+rVV10, harmonic, with imaginary wavenumbers written as negative", "moving_atoms": "H3HfN4O14", "zero_point_energy_less_the_reactants_eV": 0.0, "wavenumbers_per_cm": [3799, 3665, 2833, 1679, 1646, 1605, 1594, 1471, 1293, 1284, 1268, 1245, 1048, 1032, 1025, 985, 953, 808, 802, 797, 781, 778, 766, 758, 752, 735, 718, 712, 708, 699, 654, 638, 615, 399, 378, 319, 296, 290, 272, 269, 268, 262, 254, 244, 233, 216, 205, 195, 187, 177, 153, 150, 124, 117, 111, 102, 99, 92, 88, 81, 73, 64, 48, 43, 29, 26]}, "positions_Å": "O69 4.66 0.87 12.28; O73 7.98 0.90 12.16; O74 6.41 3.58 12.21; Co89 6.32 1.72 12.66; Co93 9.56 1.84 12.88; Co94 7.90 4.65 12.99; O113 9.29 1.77 14.79; Hf121 8.97 2.79 16.33; O122 6.43 1.63 14.70; N123 5.99 2.62 15.33; O124 4.87 3.08 15.14; O125 6.77 3.19 16.18; O126 8.34 2.63 18.51; N127 7.97 1.41 18.41; O128 7.51 0.76 19.29; O129 8.16 0.93 17.21; O130 10.79 1.88 17.30; N131 11.62 2.72 16.81; O132 12.81 2.62 16.90; O133 11.04 3.68 16.18; O134 8.73 5.01 17.00; N135 8.68 5.49 15.84; O136 8.56 6.65 15.57; O137 8.79 4.57 14.90"}, "reactions": [{"sort": "scission of its Hf–NO₃ bond", "equation": "Hf(NO₃)₄ → Hf(NO₃)₃* + NO₃*", "reacting_bonds": {"where_the_path's_search_began": "with the molecule's Hf brought to an OH bonded to two Co, and its O to a Co atom bonded to four O, across the bond between those", "bonds_to_form": ["Hf121–O113", "O122–Co89"], "bonds_to_break": ["Hf121–O122", "Hf121–O125"], "bonds_free_to_break_or_stay": ["O113–Co89"]}, "outcome": "Two saddles were found on the path.", "doubts": ["Some of these results are doubtful; see the notes after them."], "values": [{"quantity": "barrier, from the bound molecule to the highest saddle", "eV": {"HSE06-D3(BJ)": 0.91, "optB88-vdW": 0.82, "rev-vdW-DF2": 0.81}}, {"quantity": "energy of the highest saddle, from the reactants apart", "eV": {"r²SCAN+rVV10": -2.13, "HSE06-D3(BJ)": -1.86, "optB88-vdW": -1.91, "rev-vdW-DF2": -1.56}, "agreement": "The slab's 4 methods with dispersion agree on the sign, and span 0.57 eV, or 27% of r²SCAN+rVV10's value."}, {"quantity": "reaction energy with all the products on the surface, from the reactants apart"}], "notes": ["Where two minima follow each other on the path, the saddle between them wasn't located. They can differ in conformation or in bonding."], "states": [{"state": "the path's start", "is": "a minimum", "energy_eV": -2.22, "lengths_Å": {"Hf121–O113": 2.07, "O122–Co89": 2.96, "Hf121–O122": 2.34, "Hf121–O125": 2.21, "O113–Co89": 2.05}, "bonded_neighbours_Å": {"Co89": "O74 1.92, O69 1.93, O73 1.93, O113 2.05", "O113": "H114 0.99, Co89 2.05, Hf121 2.07", "Hf121": "9 O at 2.07 to 2.34, N135 2.66, N131 2.68, N123 2.69, N127 2.76", "O122": "N123 1.27, Hf121 2.34", "O125": "N123 1.28, Hf121 2.21"}, "bader_charges_e": {"Co89": 1.27, "O113": -1.29, "Hf121": 2.71, "O122": -0.6, "O125": -0.59, "sum over the atoms from the gas": -0.26}, "moments_muB": {"cell": 0.0, "Co85": -2.59, "Co88": 2.57, "Co86": 2.56, "Co93": 2.56}, "gap_eV": {"HSE06-D3(BJ)": 2.19}, "dipole_e_Å": -1.42, "other_bonds_since_the_reactants": "Co92–O129 and Co93–O119 formed, and Co92–O119 and Co93–O113 parted"}, {"state": "saddle 1", "is": "a saddle", "energy_eV": -2.13, "lengths_Å": {"Hf121–O113": 2.08, "O122–Co89": 2.37, "Hf121–O122": 2.36, "Hf121–O125": 2.24, "O113–Co89": 2.26}, "angles_deg": {"O122–Hf121–O113": 71, "O125–Hf121–O113": 86, "Co89–O113–Hf121": 113, "Hf121–O122–Co89": 99, "O113–Co89–O122": 68}, "imaginary_wavenumber_per_cm": 74, "bonded_neighbours_Å": {"Co89": "O69 1.93, O74 1.93, O73 1.94", "O113": "H114 0.98, Hf121 2.08", "Hf121": "9 O at 2.08 to 2.36, N135 2.66, N131 2.68, N123 2.73, N127 2.75", "O122": "N123 1.29, Hf121 2.36", "O125": "N123 1.27, Hf121 2.24"}, "bader_charges_e": {"Co89": 1.29, "O113": -1.28, "Hf121": 2.72, "O122": -0.64, "O125": -0.57, "sum over the atoms from the gas": -0.28}, "moments_muB": {"cell": 0.0, "Co93": 2.59, "Co85": -2.59, "Co88": 2.57, "Co87": -2.56}, "gap_eV": {"r²SCAN+rVV10": 0.7, "HSE06-D3(BJ)": 2.1}, "dipole_e_Å": -1.39, "other_bonds_since_the_reactants": "Co92–O129 and Co93–O119 formed, and Co92–O119 parted"}, {"state": "intermediate 1", "is": "a minimum", "energy_eV": -2.62, "lengths_Å": {"Hf121–O113": 2.09, "O122–Co89": 2.01, "Hf121–O122": 2.57, "Hf121–O125": 2.36, "O113–Co89": 3.73}, "other_bonds_since_the_reactants": "Co92–O129 and O119–Hf121 formed, and Co92–O119 parted"}, {"state": "intermediate 2", "is": "a minimum", "energy_eV": -2.63, "lengths_Å": {"Hf121–O113": 2.12, "O122–Co89": 2.01, "Hf121–O122": 2.66, "Hf121–O125": 2.37, "O113–Co89": 3.65}, "bonded_neighbours_Å": {"Co89": "O74 1.92, O69 1.93, O73 1.93, O122 2.01", "O113": "H114 0.97, Co93 1.97, Hf121 2.12", "Hf121": "10 O at 2.12 to 2.66, N131 2.69, N135 2.73, N127 2.80", "O122": "N123 1.29, Co89 2.01, Hf121 2.66", "O125": "N123 1.25, Hf121 2.37"}, "bader_charges_e": {"Co89": 1.28, "O113": -1.23, "Hf121": 2.73, "O122": -0.66, "O125": -0.55, "sum over the atoms from the gas": -0.37}, "moments_muB": {"cell": 0.0, "Co95": 2.61, "Co96": -2.58, "Co87": -2.57, "Co86": 2.57}, "gap_eV": {"r²SCAN+rVV10": 0.88, "HSE06-D3(BJ)": 2.21}, "dipole_e_Å": -1.71, "other_bonds_since_the_reactants": "Co92–O129, Co95–O115 and O119–Hf121 formed, and Co92–O119 parted"}, {"state": "saddle 2", "is": "a saddle", "energy_eV": -2.49, "lengths_Å": {"Hf121–O113": 2.07, "O122–Co89": 1.98, "Hf121–O122": 3.13, "Hf121–O125": 2.79, "O113–Co89": 3.85}, "angles_deg": {"O122–Hf121–O113": 62, "O125–Hf121–O113": 65, "Co89–O113–Hf121": 102, "Hf121–O122–Co89": 135, "O113–Co89–O122": 45}, "imaginary_wavenumber_per_cm": 63, "bonded_neighbours_Å": {"Co89": "O74 1.92, O69 1.92, O73 1.95, O122 1.98", "O113": "H114 0.96, Co93 1.98, Hf121 2.07", "Hf121": "8 O at 2.07 to 2.37, N131 2.66, N135 2.70, N127 2.80", "O122": "N123 1.29, Co89 1.98", "O125": "N123 1.25"}, "bader_charges_e": {"Co89": 1.29, "O113": -1.24, "Hf121": 2.73, "O122": -0.66, "O125": -0.56, "sum over the atoms from the gas": -0.36}, "moments_muB": {"cell": 0.0, "Co95": 2.6, "Co87": -2.58, "Co85": -2.57, "Co86": 2.56}, "gap_eV": {"r²SCAN+rVV10": 0.9, "HSE06-D3(BJ)": 2.29}, "dipole_e_Å": -1.75, "other_bonds_since_the_reactants": "Co92–O129, Co95–O115 and O119–Hf121 formed, and Co92–O119 and Hf121–N123 parted"}, {"state": "the path's end", "is": "a minimum", "energy_eV": -3.25, "lengths_Å": {"Hf121–O113": 2.04, "O122–Co89": 1.99, "Hf121–O122": 3.89, "Hf121–O125": 5.03, "O113–Co89": 3.72}, "bonded_neighbours_Å": {"Co89": "O69 1.92, O74 1.93, O73 1.95, O122 1.99", "O113": "H114 0.96, Co93 2.00, Hf121 2.04", "Hf121": "8 O at 2.03 to 2.35, N131 2.64, N135 2.69, N127 2.77", "O122": "N123 1.28, Co89 1.99", "O125": "N123 1.21"}, "bader_charges_e": {"Co89": 1.3, "O113": -1.25, "Hf121": 2.72, "O122": -0.62, "O125": -0.45, "sum over the atoms from the gas": -0.39}, "moments_muB": {"cell": 0.0, "Co85": -2.6, "Co95": 2.59, "Co87": -2.57, "Co88": 2.56}, "gap_eV": {"r²SCAN+rVV10": 0.7, "HSE06-D3(BJ)": 2.05}, "dipole_e_Å": -1.52, "other_bonds_since_the_reactants": "Co92–O129 and O119–Hf121 formed, and Co92–O119 and Hf121–N123 parted"}], "vibrations_at_its_top": {"method": "r²SCAN+rVV10, harmonic, with imaginary wavenumbers written as negative", "moving_atoms": "H2HfN4O13", "zero_point_energy_less_the_reactants_eV": 0.03, "wavenumbers_per_cm": [3665, 3390, 1672, 1648, 1601, 1559, 1294, 1279, 1248, 1235, 1049, 1038, 1031, 1029, 999, 804, 802, 794, 783, 780, 771, 766, 742, 724, 712, 710, 707, 702, 699, 560, 500, 340, 316, 313, 296, 291, 280, 274, 262, 247, 237, 231, 221, 210, 198, 186, 157, 148, 135, 127, 114, 96, 82, 79, 59, 55, 45, 31, 27, -38]}, "positions_Å": {"saddle 1": "O69 4.82 0.74 12.29; O73 8.06 0.78 12.16; O74 6.47 3.40 12.04; Co89 6.45 1.64 12.83; Co92 7.91 -1.03 12.75; O113 7.88 2.21 14.48; H114 7.59 3.14 14.61; Hf121 7.57 1.12 16.22; O122 5.57 1.11 14.96; N123 5.10 2.13 15.60; O124 4.09 2.70 15.27; O125 5.84 2.50 16.57; O126 8.56 -0.90 16.65; N127 8.22 -1.47 15.58; O128 8.49 -2.60 15.27; O129 7.53 -0.69 14.79; O130 9.68 1.49 16.75; N131 9.53 2.74 17.06; O132 10.43 3.46 17.35; O133 8.30 3.11 16.99; O134 6.04 -0.17 17.22; N135 6.44 0.12 18.42; O136 5.96 -0.34 19.40; O137 7.41 0.98 18.42", "the path's end": "O69 4.79 0.72 12.31; O73 8.01 0.85 12.18; O74 6.43 3.49 12.10; Co89 6.37 1.69 12.82; Co92 7.99 -1.00 12.74; Co93 9.54 1.90 12.78; O113 9.54 1.76 14.77; H114 9.33 2.59 15.20; Hf121 9.82 0.24 16.10; O122 6.54 1.87 14.79; N123 5.59 2.60 15.27; O124 4.61 2.87 14.48; O125 5.65 3.04 16.40; O126 9.13 -1.96 16.41; N127 8.40 -2.03 15.39; O128 7.94 -3.06 14.94; O129 8.23 -0.89 14.77; O130 11.00 -0.33 17.83; N131 11.94 0.55 17.63; O132 12.90 0.64 18.32; O133 11.72 1.28 16.60; O134 7.98 0.24 17.31; N135 8.17 1.40 17.88; O136 7.43 1.86 18.68; O137 9.24 1.97 17.47"}, "notes_on_the_results": {"doubts": ["Another proposed path, which might be lower, came to nothing in DFT. The path has a hump, at which no saddle was found."]}}, {"sort": "exchange of its NO₃ with the face's O–H", "equation": "O–H* + Hf(NO₃)₄ → O–Hf(NO₃)₃* + HNO₃", "reacting_bonds": {"where_the_path's_search_began": "at an OH bonded to two Co, with that group's own hydrogen, from a start that also touches an OH bonded to two Co", "bonds_to_form": ["H106–O122", "Hf121–O105"], "bonds_to_break": ["O105–H106"], "pairs_that_the_search_drew_together": ["Hf121–O111"], "bonds_free_to_break_or_stay": ["Hf121–O122", "Hf121–O125"]}, "outcome": "Two saddles were found on the path.", "doubts": ["Some of these results are doubtful; see the notes after them."], "values": [{"quantity": "barrier, from the bound molecule to the highest saddle", "eV": {"r²SCAN+rVV10": 1.25, "HSE06-D3(BJ)": 1.44, "optB88-vdW": 1.21, "rev-vdW-DF2": 1.18}, "agreement": "The slab's 4 methods with dispersion span 0.26 eV, or 21% of r²SCAN+rVV10's value."}, {"quantity": "energy of the highest saddle, from the reactants apart", "eV": {"r²SCAN+rVV10": -1.62, "HSE06-D3(BJ)": -1.33, "optB88-vdW": -1.52, "rev-vdW-DF2": -1.19}, "agreement": "The slab's 4 methods with dispersion agree on the sign, and span 0.43 eV, or 27% of r²SCAN+rVV10's value."}, {"quantity": "reaction energy with all the products on the surface, from the reactants apart"}, {"quantity": "reaction energy with the by-product in the gas, from the reactants apart", "eV": {"r²SCAN+rVV10": -1.43, "HSE06-D3(BJ)": -1.42, "optB88-vdW": -1.42, "rev-vdW-DF2": -1.18}, "agreement": "The slab's 4 methods with dispersion agree on the sign, and span 0.25 eV, or 17% of r²SCAN+rVV10's value."}, {"quantity": "desorption energy of the by-product, which includes the surface's relaxation afterwards, with no barrier searched for"}], "notes": ["Where two minima follow each other on the path, the saddle between them wasn't located. They can differ in conformation or in bonding."], "states": [{"state": "saddle 2", "is": "a saddle", "energy_eV": -1.62, "lengths_Å": {"H106–O122": 0.99, "Hf121–O105": 1.98, "O105–H106": 2.21, "Hf121–O111": 2.17, "Hf121–O122": 3.56, "Hf121–O125": 2.32}, "angles_deg": {"O105–H106–O122": 132, "Hf121–O122–H106": 37, "H106–O105–Hf121": 85, "O122–Hf121–O105": 56, "O125–Hf121–O105": 84}, "imaginary_wavenumber_per_cm": 277, "bonded_neighbours_Å": {"O105": "Hf121 1.98, Co86 2.01, Co85 2.06", "H106": "O122 0.99", "O111": "H112 0.97, Co84 2.06, Hf121 2.17", "Hf121": "9 O at 1.98 to 2.32, N131 2.72, N135 2.74, N127 2.76", "O122": "H106 0.99, N123 1.35", "O125": "N123 1.25, Hf121 2.32"}, "bader_charges_e": {"O105": -1.28, "H106": 0.66, "O111": -1.28, "Hf121": 2.71, "O122": -0.65, "O125": -0.58}, "moments_muB": {"cell": 0.0, "Co93": 2.58, "Co86": 2.57, "Co87": -2.56, "Co95": 2.56}, "gap_eV": {"r²SCAN+rVV10": 0.54, "HSE06-D3(BJ)": 2.02}, "dipole_e_Å": -1.46, "other_bonds_since_the_reactants": "Co81–O129 and Co85–O105 formed, and Co81–O105 and Hf121–N123 parted"}, {"state": "the path's end", "is": "a minimum", "energy_eV": -1.7, "lengths_Å": {"H106–O122": 1.02, "Hf121–O105": 1.96, "O105–H106": 2.94, "Hf121–O111": 2.16, "Hf121–O122": 3.71, "Hf121–O125": 2.31}, "bonded_neighbours_Å": {"O105": "Hf121 1.96, Co86 1.99, Co85 2.04", "H106": "O122 1.02", "O111": "H112 0.97, Co84 2.06, Hf121 2.16", "Hf121": "9 O at 1.96 to 2.34, N131 2.73, N127 2.76, N135 2.78", "O122": "H106 1.02, N123 1.34", "O125": "N123 1.25, Hf121 2.31"}, "bader_charges_e": {"O105": -1.26, "H106": 0.66, "O111": -1.28, "Hf121": 2.71, "O122": -0.65, "O125": -0.6}, "moments_muB": {"cell": 0.0, "Co93": 2.58, "Co94": -2.56, "Co87": -2.56, "Co86": 2.56}, "gap_eV": {"r²SCAN+rVV10": 0.61, "HSE06-D3(BJ)": 1.99}, "dipole_e_Å": -1.36, "other_bonds_since_the_reactants": "Co81–O129 and Co85–O105 formed, and Co81–O105 and Hf121–N123 parted"}, {"state": "the surface after the step", "is": "a minimum", "lengths_Å": {"Hf121–O105": 1.95, "Hf121–O111": 2.07}, "bonded_neighbours_Å": {"O105": "Hf121 1.95, Co86 1.99, Co85 2.01", "O111": "H112 0.98, Co84 2.02, Hf121 2.07", "Hf121": "8 O at 1.95 to 2.36, N135 2.66, N131 2.71, N127 2.77"}, "bader_charges_e": {"O105": -1.26, "O111": -1.29, "Hf121": 2.69}, "moments_muB": {"cell": 0.0, "Co93": 2.58, "Co94": -2.56, "Co86": 2.56, "Co87": -2.56}, "gap_eV": {"r²SCAN+rVV10": 0.75, "HSE06-D3(BJ)": 2.22}, "band_edges_from_the_vacuum_eV": {"r²SCAN+rVV10": {"highest_filled": -5.16, "lowest_empty": -4.4}, "HSE06-D3(BJ)": {"highest_filled": -6.21, "lowest_empty": -3.99}}, "dipole_e_Å": -1.5, "other_bonds_since_the_reactants": "Co81–O129 and Co85–O105 formed, and Co81–O105 and Co85–O111 parted"}], "notes_on_the_results": {"doubts": ["Another proposed path, which might be lower, came to nothing in DFT. The path has a hump, at which no saddle was found."]}}], "rates": {"about": "Rates are by transition-state theory, from each named method's energies on r²SCAN+rVV10's structures, with a value for each temperature. The spread is the range of the methods' logarithms. rev-vdW-DF2 and optB88-vdW are close kin, so their agreement shows little. Gases are ideal, with their translation, rigid rotation, symmetry number and spin. Calculated vibrations are r²SCAN+rVV10's harmonic ones, of the whole molecule and of the surface's light atoms that it engages. A small imaginary one counts as real, and any under 50 cm⁻¹ is raised to that. Estimated vibrations come from a rule of ours, which turns a gas's rigid motions into soft vibrations and is fitted to calculated ones, so their prefactors are only typical ones. On 919 calculated states, most of them outside that fit, it misses the free energy's thermal part by 12% on average (about 13-fold in a rate at 280 °C), and by far more with bulky ligands, so it's shifted to match a like calculated state where there is one. Every site is taken to cover 0.2 nm², to match the calculated one, to ignore its neighbours and to trap each molecule that strikes it while it's empty. Desorption follows from that by detailed balance. “At once” marks a constant over kT/h, about 10¹³ s⁻¹, where this theory fails and no spread is given. A reaction's rate is how fast an unreacted site is converted for good, if that were its only reaction. A product can fall back until its by-product leaves, or until a further step uses it up, which is assumed to take a second. Only the time that a site spends unreacted is counted, so a rate can exceed that step's. The rate includes the wait for a molecule, so it can't exceed the collisions, and methods that all reach that limit may still differ on the barrier. Tunnelling, other conformers and a weakly bound molecule's free gliding are left out, so the spread isn't the whole error. These are single steps on an ideal face, and not rates of growth.", "celsius": [150, 250, 350, 450], "gas_pressure_Pa": 10, "log10_collisions_with_a_site_per_second": [4.1, 4.0, 4.0, 4.0], "the_whole_molecule": {"vibrations": "calculated", "entropy_of_adsorption_J_per_mol_K_at_250_C_and_1_bar": -201, "desorption": {"log10_prefactor_per_second_at_250_C": 18.3, "log10_rate_constant_per_second": {"r²SCAN+rVV10": [-14.9, -8.5, -4.2, -1.1], "rev-vdW-DF2": [-8.8, -3.6, -0.1, 2.4], "optB88-vdW": [-13.1, -7.1, -3.0, -0.1], "HSE06-D3(BJ)": [-13.6, -7.5, -3.4, -0.4], "spread": [6.1, 4.9, 4.1, 3.5]}}, "log10_share_of_sites_taken_if_it_did_not_react": {"r²SCAN+rVV10": [0.0, 0.0, 0.0, 0.0], "rev-vdW-DF2": [0.0, 0.0, 0.0, 0.0], "optB88-vdW": [0.0, 0.0, 0.0, 0.0], "HSE06-D3(BJ)": [0.0, 0.0, 0.0, 0.0], "spread": [0.0, 0.0, 0.0, 0.0]}}, "reactions": [{"equation": "Hf(NO₃)₄ → Hf(NO₃)₃* + NO₃*", "note": "By r²SCAN+rVV10 at 350 °C its product mostly falls back, so its rate rests on the assumed further step, and would be higher if that is quicker.", "vibrations": "calculated", "over_its_transition_state_from_the_bound_molecule": {"log10_prefactor_per_second_at_250_C": 11.2, "log10_rate_constant_per_second": {"rev-vdW-DF2": [1.5, 3.4, 4.6, 5.6], "optB88-vdW": [1.4, 3.3, 4.6, 5.5], "HSE06-D3(BJ)": [0.3, 2.4, 3.8, 4.8]}}, "log10_reverse_rate_constant_per_second": {"r²SCAN+rVV10": [0.3, 2.0, 3.3], "rev-vdW-DF2": [-1.8, 0.7, 2.4, 3.7], "optB88-vdW": [-1.9, 0.7, 2.4, 3.6], "HSE06-D3(BJ)": [-4.6, -1.5, 0.5, 2.0]}, "log10_rate_of_first_reaching_its_product_per_site_per_second": {"r²SCAN+rVV10": [3.7], "rev-vdW-DF2": [1.5, 3.3, 3.9], "optB88-vdW": [1.4, 3.2, 3.9], "HSE06-D3(BJ)": [0.3, 2.4, 3.6, 3.9]}, "log10_rate_per_site_per_second_if_it_were_the_only_reaction": {"r²SCAN+rVV10": [3.4, 3.0, 2.6], "rev-vdW-DF2": [1.5, 2.6, 2.2, 1.9], "optB88-vdW": [1.4, 2.5, 2.2, 1.9], "HSE06-D3(BJ)": [0.3, 2.4, 3.1, 2.8]}}, {"equation": "O–H* + Hf(NO₃)₄ → O–Hf(NO₃)₃* + HNO₃", "vibrations": "calculated and estimated", "over_its_transition_state_from_the_bound_molecule": {"log10_prefactor_per_second_at_250_C": 11.2, "log10_rate_constant_per_second": {"r²SCAN+rVV10": [-3.8, -0.9, 1.0, 2.5], "rev-vdW-DF2": [-2.9, -0.2, 1.7, 3.0], "optB88-vdW": [-3.3, -0.5, 1.4, 2.7], "HSE06-D3(BJ)": [-2.7, -0.5, 1.1]}}, "log10_rate_per_site_per_second_if_it_were_the_only_reaction": {"r²SCAN+rVV10": [-3.8, -0.9, 1.0, 2.4], "rev-vdW-DF2": [-2.9, -0.2, 1.6, 2.9], "optB88-vdW": [-3.3, -0.5, 1.4, 2.7], "HSE06-D3(BJ)": [-2.7, -0.5, 1.1]}}]}, "notes_on_the_results": {"doubts": ["The face has rearranged under the bound molecule, in that 2 of its Co–O and 1 of its O–H bonds parted. The binding includes that, and no barrier to it was searched for.", "The bound molecule has a bond far longer than in the gas (Hf–O, by 48%), so it's only loosely called whole. Its binding, and the barriers that count from it, are those of a molecule that has already opened or partly come apart."]}, "run_times": ["placing of the adsorbate's starts, by geometry alone: 5 s on 4 vCPUs (Intel Xeon).", "relaxations with a learned potential, and not DFT, 2 runs (137 atoms): 3 to 54 s each on one shared H100.", "anneals by molecular dynamics, and relaxations with a learned potential, and not DFT, 3 runs (132 to 137 atoms): 44 to 100 s each on one shared H100.", "search for poses with the learned potential PET-MAD-S 1.6.0 and D3 (137 atoms): 1,174 s on 16 vCPUs (Intel Xeon).", "search for poses with the learned potential PET-OMat-S 1.0.0 and D3 (137 atoms): 841 s on 16 vCPUs (Intel Xeon).", "r²SCAN+rVV10 relaxation in our DFT code, with the learned potential PET-MAD choosing the steps (120 atoms): 413 s on 16 vCPUs (AMD EPYC).", "r²SCAN+rVV10 single point in our DFT code, with a search for lower electronic states, 21 runs (120 to 137 atoms): 245 to 1,853 s each on 16 vCPUs (AMD EPYC, Intel Xeon).", "r²SCAN+rVV10 relaxation of a molecule in our DFT code, with the learned potential PET-MAD choosing the steps (17 atoms): 43 s on 16 vCPUs (AMD EPYC).", "r²SCAN+rVV10 single point of a molecule in our DFT code, with a search for lower electronic states (17 atoms): 58 s on 16 vCPUs (AMD EPYC).", "r²SCAN+rVV10 relaxation in our DFT code, with the learned potential PET-MAD, given Zn for Co, choosing the steps, 12 runs (120 to 137 atoms): 950 to 5,406 s each on 16 vCPUs (AMD EPYC, Intel Xeon).", "r²SCAN+rVV10 relaxation in our DFT code, with the learned potential PET-MAD, given Zn for Co, choosing the steps (120 atoms): 68 s on one H100.", "search for the step's paths with the learned potential PET-MAD and D3(BJ), 2 runs (137 atoms): 4,214 to 10,192 s each on 32 vCPUs (AMD EPYC).", "first guesses at the step's saddles with the learned potential PET-MAD and D3(BJ), 2 runs (137 atoms): 352 to 434 s each on 16 vCPUs (AMD EPYC, Intel Xeon).", "searches for saddles and their ends with a learned potential, and not DFT, 6 runs (137 atoms): 87 to 715 s each on one shared H100.", "turning groups about their bonds, with no energies, 2 runs: 2 s each on 4 vCPUs (AMD EPYC, Intel Xeon).", "checks of the proposed structures with the learned potential PET-MAD and D3(BJ), 2 runs (137 atoms): 548 to 583 s each on 8 vCPUs (AMD EPYC).", "r²SCAN+rVV10 search for saddles and their ends in our DFT code, with the learned potential PET-MAD, given Zn for Co, choosing the steps, 11 runs (137 atoms): 1,933 to 54,210 s each on 16 vCPUs (AMD EPYC, Intel Xeon).", "rev-vdW-DF2 single point of a molecule in our DFT code, with a search for lower electronic states (17 atoms): 25 s on 16 vCPUs (AMD EPYC).", "optB88-vdW single point of a molecule in our DFT code, with a search for lower electronic states (17 atoms): 22 s on 16 vCPUs (AMD EPYC).", "HSE06-D3(BJ) single point of a molecule in our DFT code, with a search for lower electronic states (17 atoms): 12 s on one H100.", "rev-vdW-DF2 single point in our DFT code, with a search for lower electronic states, 2 runs (120 to 137 atoms): 168 to 501 s each on 16 vCPUs (AMD EPYC, Intel Xeon).", "optB88-vdW single point in our DFT code, with a search for lower electronic states, 2 runs (120 to 137 atoms): 177 to 315 s each on 16 vCPUs (AMD EPYC).", "HSE06-D3(BJ) single point in our DFT code, with a search for lower electronic states (120 atoms): 44 s on one H100.", "rev-vdW-DF2 single points on 5 structures in our DFT code, with a search for lower electronic states (137 atoms): 2,835 s on 16 vCPUs (Intel Xeon).", "optB88-vdW single points on 5 structures in our DFT code, with a search for lower electronic states (137 atoms): 2,777 s on 16 vCPUs (Intel Xeon).", "HSE06-D3(BJ) single points on 5 structures in our DFT code, with a search for lower electronic states (137 atoms): 10,067 s on 16 vCPUs (AMD EPYC).", "r²SCAN+rVV10 relaxation of a molecule in our DFT code, with the learned potential PET-MAD choosing the steps (5 atoms): 30 s on 8 vCPUs (Intel Xeon).", "r²SCAN+rVV10 single point of a molecule in our DFT code, with a search for lower electronic states (5 atoms): 24 s on 8 vCPUs (AMD EPYC).", "rev-vdW-DF2 single point of a molecule in our DFT code, with a search for lower electronic states (5 atoms): 12 s on 8 vCPUs (AMD EPYC).", "optB88-vdW single point of a molecule in our DFT code, with a search for lower electronic states (5 atoms): 13 s on 8 vCPUs (AMD EPYC).", "HSE06-D3(BJ) single point of a molecule in our DFT code, with a search for lower electronic states (5 atoms): 15 s on 8 vCPUs (AMD EPYC).", "rev-vdW-DF2 single points on 6 structures in our DFT code, with a search for lower electronic states (137 atoms): 3,044 s on 16 vCPUs (Intel Xeon).", "optB88-vdW single points on 6 structures in our DFT code, with a search for lower electronic states (137 atoms): 1,492 s on 16 vCPUs (Intel Xeon).", "HSE06-D3(BJ) single points on 6 structures in our DFT code, with a search for lower electronic states (137 atoms): 10,670 s on 16 vCPUs (AMD EPYC).", "r²SCAN+rVV10 force constants by finite differences in our DFT code, 18 runs (17 to 137 atoms): 755 to 4,405 s each on 16 vCPUs (AMD EPYC, Intel Xeon).", "HSE06-D3(BJ) single point in our DFT code, with a search for lower electronic states (137 atoms): 2,207 s on 16 vCPUs (AMD EPYC)."]}